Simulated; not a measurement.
{"material": "amorphous Si₅₁B₂₉Ba₂₀ oxynitride with 21% N", "nominal_atomic_percent": {"B": 11.61, "Ba": 8.01, "N": 12.59, "O": 47.37, "Si": 20.42}, "how_its_cells_were_made": "The learned potential PET-MAD-S 1.6 cooled 6 melts of about 100 atoms (starting temperature 4000 to 4500 K) at 110 to 120 K/ps, with its pressure corrected to DFT's, to 45% of their starting temperature, and then to 300 K in a few ps. VASP, in r²SCAN+rVV10 without spin, then relaxed each glass's atoms and volume at 0 K. Springs kept the hot anions from pairing. So fast a quench leaves more disorder than a real glass has, and the composition may really crystallise or unmix.", "caution": "Some of these results are doubtful; see the notes after them.", "cell": "Number 2 of 6. One cell's values scatter about the glass's.", "atoms_in_the_cell": {"B": 12, "Ba": 8, "N": 12, "O": 48, "Si": 20}, "structure": {"method": "A learned potential's quench, last relaxed in r²SCAN+rVV10 by our DFT code.", "cubic_cell_side_angstrom": 11.133, "positions_angstrom": {"B": [[7.6, 6.2, 5.57], [6.76, 10.32, 10.6], [0.88, 3.5, 6.41], [6.2, 8.61, 6.8], [4.01, 7.91, 7.58], [2.94, 2.21, 6.66], [5.28, 8.97, 9.21], [3.8, 3.13, 0.47], [6.66, 6.05, 3.03], [1.21, 10.38, 2.28], [1.34, 3.56, 1.08], [3.12, 9.68, 4.01]], "Ba": [[3.86, 1.88, 3.38], [1.67, 5.26, 4.21], [4.1, 8.96, 1.15], [8.16, 3.45, 4.18], [9.01, 4.72, 8.33], [9.76, 6.18, 1.46], [3.25, 0.3, 9.11], [1.7, 4.93, 8.99]], "N": [[2.26, 9.97, 2.91], [6.94, 0.44, 0.11], [6.91, 2.91, 0.36], [0.17, 10.84, 1.51], [7.13, 2.78, 6.91], [0.39, 7.29, 5.7], [4.25, 1.96, 10.99], [4.63, 6.51, 8.15], [7.03, 5.18, 1.99], [9.57, 1.78, 0.63], [2.28, 3.43, 6.69], [6.48, 8.86, 8.18]], "O": [[7.39, 5.97, 4.24], [4.6, 3.88, 1.38], [10.31, 5.62, 3.91], [7.86, 0.27, 7.48], [2.74, 7.56, 6.98], [7.71, 1.26, 2.54], [9.5, 1.54, 5.72], [7.34, 6.71, 9.41], [0.7, 7.73, 8.46], [4.01, 8.98, 8.56], [3.14, 6.68, 2.83], [5.48, 10.15, 10.07], [8.9, 6.28, 6.03], [4.1, 8.74, 3.98], [10.79, 8.9, 10.68], [5.35, 0.03, 2.87], [5.64, 5.16, 10.54], [7.59, 9.77, 3.34], [9.12, 10.19, 5.48], [4.36, 6.14, 5.16], [6.68, 5.98, 6.52], [10.95, 0.39, 9.99], [10.33, 1.66, 3.25], [0.63, 4.58, 1.51], [3.06, 10.51, 5.12], [2.01, 10.11, 10.85], [5.63, 3.11, 4.64], [9.27, 8.28, 8.62], [1.08, 2.21, 1.48], [0.51, 2.87, 5.13], [4.86, 4.25, 6.93], [5.25, 7.84, 10.26], [7.14, 8.56, 5.74], [4.29, 1.86, 6.53], [11.13, 4.28, 7.0], [11.02, 3.11, 9.76], [5.72, 7.06, 3.01], [4.94, 8.28, 6.47], [2.51, 3.67, 0.3], [8.74, 1.99, 9.14], [7.69, 9.31, 10.47], [9.28, 7.97, 4.13], [1.22, 9.71, 6.9], [2.12, 1.03, 6.86], [7.1, 0.61, 4.91], [10.4, 6.33, 10.07], [6.07, 1.62, 9.06], [0.59, 0.21, 4.9]], "Si": [[7.43, 1.71, 8.15], [5.57, 2.96, 6.25], [10.83, 1.39, 1.72], [10.12, 6.8, 4.99], [7.74, 8.32, 9.13], [8.34, 0.39, 5.95], [5.88, 1.75, 10.69], [10.58, 7.8, 9.47], [4.3, 7.12, 3.82], [5.05, 5.8, 6.64], [6.11, 4.38, 0.84], [0.44, 10.32, 10.94], [1.21, 8.05, 6.92], [10.12, 1.85, 10.07], [6.85, 0.09, 3.36], [1.73, 10.88, 5.96], [8.25, 9.08, 4.67], [5.67, 6.45, 9.54], [7.89, 1.6, 0.94], [10.83, 1.54, 4.79]]}}, "density": {"method": "The volume that VASP's r²SCAN+rVV10 gave after the learned potential's quench.", "known_error": "It was 4% from the measured density (root mean square) in 45 oxide glasses and dense films.", "g_per_cm3": 3.28}, "thermal_conductivity": {"method": "Calculated by the harmonic theory of Allen and Feldman, in r²SCAN+rVV10 without spin, by our plane-wave PAW DFT code. That relaxed the cell's atoms again at its volume, to 0.003 eV/Å, and found its force constants by perturbation theory, at 500 eV and Γ. They were interpolated to 4×4×4 wavevectors, with the long-ranged forces of the Born charges. A mode's diffusivity sums its couplings to the others by the heat flux, and we gave that sum's delta function a Gaussian's standard deviation of 1.6 meV, which is four spacings of the lower half of the modes. The modes have Bose–Einstein statistics, and the structure is frozen at every temperature. Anharmonicity, the long free paths of sound waves, any electrons' heat and a film's interfaces are left out.", "known_error": "It usually reads low, and it failed its check on films. For about 55 bulk oxide glasses at room temperature, it gave a median 0.8 of the measured value, and 0.65 to 1.1 for eight in ten. About a quarter of those were measured as diffusivities, which we multiplied by our own heat capacities. For 19 oxide and nitride films the median was 0.8 too, but that range was 0.5 to 1.6, and it predicted the changes between one laboratory's films no better than assuming none. In–Zn and In–Ga–Zn oxides read 0.45 to 0.75, and no oxide of Hf or Zr could be checked. Other temperatures are nearly unchecked, and the cold values can be much lower still, as Si₃N₄'s was at 100 K.", "at_300_k_w_per_m_k": 0.656, "along_x_y_and_z_at_300_k_w_per_m_k": [0.715, 0.59, 0.662], "by_temperature_w_per_m_k": {"100 K": 0.326, "150 K": 0.446, "200 K": 0.535, "250 K": 0.603, "300 K": 0.656, "400 K": 0.731, "500 K": 0.779, "600 K": 0.811}}, "dielectric_response": {"method": "Perturbation theory in r²SCAN+rVV10 by our DFT code, on a shifted 2×2×2 mesh, with the ions' part from the harmonic modes at Γ. One soft mode can dominate that part in a cell.", "known_error": "These weren't themselves checked against measurements. In 356 oxide cells both constants were a median 2% above those of a method in VASP, whose static constant erred by about 25% against measured oxides. That one was 1.6 to 1.8 times too high for five of nine films with much La or Zr, and only 0.4 to 0.6 of the four highest measured constants, those of Nb₂O₅, SrTa₂O₆, LaLuO₃ and a bismuth borate.", "electronic_dielectric_constant": 2.79, "static_dielectric_constant": 7.99, "mean_born_charges_e": {"B": 2.17, "Ba": 2.63, "N": -2.07, "O": -1.81, "Si": 3.22}}, "notes_on_the_results": {"caution": ["In this cell, as last relaxed in r²SCAN+rVV10 by our DFT code, boron has only two neighbours within 2 Å at 1 of 12 sites. The learned potential's fast quench often leaves such atoms, which a real glass needn't have. In r²SCAN+rVV10, cells with them typically have a harmonic mode at 1,800 to 2,100 cm⁻¹, which cells without them lack."]}, "run_times": ["r²SCAN+rVV10 relaxation, perturbation theory with a field and Allen–Feldman sums in our DFT code (100 atoms): 416 s on 16 vCPUs (AMD EPYC)."]}